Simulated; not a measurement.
{"formula": "Sc2MgAl9", "space_group": "P4/mmm", "property": "Bader charges", "method": {"name": "r²SCAN, with Bader's analysis of the density", "program": "our DFT code", "known_error": "In our tests on over 100 crystals, our DFT code's and VASP's mean charges of an element differed by 0.01 e in the median, and by about 0.3 e at most, in perchlorates, where our DFT code's match a calculation with all the electrons."}, "notes": ["Sites are numbered by element in the order of the structure's list, and are given only where an element's atoms differ by 0.05 e or more.", "A Bader charge is not an oxidation state: in a salt it's usually smaller, and in an alloy it also counts how the atoms share the space.", "Our own script averages the atoms' charges, and gives any maximum of the density on a bond between two like atoms of a non-metal or metalloid to those atoms.", "Electrons between the atoms, as in an electride, count as an atom's unless the density has a maximum there."], "structure": {"cell": {"a": 4.087, "c": 12.308}, "sites": [["Sc", "2g", 0, 0, 0.3346], ["Mg", "1a", 0, 0, 0], ["Al", "1c", 0.5, 0.5, 0], ["Al", "2e", 0, 0.5, 0.5], ["Al", "2h", 0.5, 0.5, 0.3335], ["Al", "4i", 0, 0.5, 0.166]], "relaxed_in": "r²SCAN", "starting_structure": "a calculated one from the Alexandria database"}, "values": {"mean_charges_e": {"Sc": 1.27, "Mg": 1.58, "Al": -0.46}, "charges_of_unlike_sites_e": {"Al1": -0.64, "Al2": -0.43, "Al3": -0.41, "Al4": -0.45}, "mean_basin_volumes_Å3": {"Sc": 11.6, "Mg": 5.7, "Al": 19.6}}, "ground_state": {"method": "r²SCAN", "program": "our DFT code", "energy_above_hull_meV_per_atom": 22, "magnetic_order": "none"}, "run_times": {"this_property": ["Our DFT code, r²SCAN single point with Bader charges (12 atoms, 432 k-points): 18 s on 4 vCPUs (AMD EPYC)."]}}